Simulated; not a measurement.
{"formula": "YMgPtCu", "space_group": "F-43m", "property": "optical response and colour of a metal", "method": {"name": "r²SCAN", "program": "dft", "known_error": "In our tests on 21 metals, its reflectance near 633 nm missed the measured one by 4 percentage points in the median, but by 19 to 28 in copper, TiN and AuAl₂, and in an earlier test by 38 in VN."}, "notes": ["The spectrum is that of independent particles, without local fields or spin–orbit coupling. The free electrons' damping isn't calculated, but taken as 0.1 eV. The transitions between bands are smeared by 0.1 eV, and their lifetimes, which would smooth peaks and dips, are left out.", "A reflectance is a flat surface's at normal incidence, and the colour is that of its mirror reflection in daylight. They and ε are means over polarisations. The film is free-standing and has that mean ε, and the sunlight is AM1.5G. The sphere is far smaller than the wavelength, and a value for a range is a mean over photon energy. The dip is the lowest clear local minimum from 390 to 750 nm, and its place is only rough.", "r²SCAN puts the filled d bands of Cu too high, so any transitions from them begin too low, in a true metal by some tenths of an eV.", "The lowest plasmon is taken as the first energy at which ε₁ rises through zero with an ε₂ under 2, or under 5 if that zero is sharp. The strongest peak of energy loss can lie far higher. Over 8 eV ε₁ often grazes zero, so the plasmon can be many eV wide, and another zero could have counted. Its energy hasn't been tested against measurement."], "structure": {"cell": {"a": 6.658}, "sites": [["Y", "4a", 0, 0, 0], ["Mg", "4b", 0.5, 0.5, 0.5], ["Pt", "4c", 0.25, 0.25, 0.25], ["Cu", "4d", 0.75, 0.75, 0.75]], "relaxed_in": "r²SCAN", "starting_structure": "a calculated one from the Alexandria database"}, "values": {"unscreened_plasma_energy_of_free_electrons_eV": 6.2, "lowest_plasmon_eV": 12.84, "interband_onset_eV": null, "reflectance_percent": {"450 nm": 31, "550 nm": 54, "633 nm": 68, "650 nm": 70}, "permittivity_at_633_nm": {"ε1": -7.9, "ε2": 6.4}, "dip_in_reflectance": {"wavelength_nm": 420, "reflectance_percent": 26}, "interband_ε2": {"0.5 eV": 62, "0.75 eV": 56, "1 eV": 17, "1.25 eV": 9.4, "1.5 eV": 7.5, "2 eV": 5.8, "3 eV": 5.4, "5 eV": 5.4}, "plasmonic_quality_−ε1/ε2_at_633_nm": 1.2, "colour_CIELAB": {"L*": 79, "a*": 0, "b*": 25, "C*": 25}, "sunlight_absorbed_by_an_opaque_piece_percent": 30, "daylight_through_a_10_nm_film_percent": 51, "absorption_of_a_small_sphere_in_water_um2_per_um3": {"400 to 700 nm": 35, "700 to 1350 nm": 3.9}, "mean_interband_ε2_from_800_to_2500_nm": 28}, "ground_state": {"method": "r²SCAN", "program": "dft", "energy_above_hull_meV_per_atom": 116, "magnetic_order": "none"}, "notes_on_the_results": {"notes": ["The mean ε₁ first rises through zero at 2.77 eV, but with an ε₂ of 4.6 that is too damped to count as a plasmon. With such a loss a zero counts only if its width is under a fifth of its energy, and this one's width is 0.80 eV. The lowest zero that is sharp, or has little loss, is the plasmon at 12.84 eV.", "Up to 8 eV, the mean ε₂ of the transitions between bands has local peaks of 11 at 3.7 eV and 7.2 at 6.3 eV. It is already over 1 at 0.3 eV, the lowest energy that is looked at, so no onset is given. A clear window, in which it stays under 1 just above the plasmon, is looked for only where the plasmon lies under 5 eV.", "Between 0.5 and 5 eV, a small sphere of it in water absorbs with its most prominent peak at 2.58 eV, where its cross-section for each volume is 51 μm² per μm³ and ε is −2.1 + 5.0i. By 5 eV that cross-section has risen further, to 73. The sphere's plasmon needs ε₁ near −3.5 and a small ε₂."]}, "run_times": {"this_property": ["r²SCAN single point with independent-particle optics (4 atoms, 9×9×9 k-mesh, 63 bands, k·p interpolation between the k-points): 17 s on 4 vCPUs (AMD EPYC)."]}}